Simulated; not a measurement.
{"formula": "La8As3SeS4", "space_group": "R-3m", "property": "phonon-limited electrical resistivity", "method": {"name": "Harmonic phonons and their coupling to the electrons by linear response in r²SCAN, without spin–orbit coupling, and then the Boltzmann equation, whose result our own script scales to the converged plasma energy", "program": "dft", "known_error": "In our tests it gave 0.35 to 1.6 times the measured resistivities of 37 compounds, and typically 0.85 times."}, "notes": ["Se and S are ordered here on sites with like surroundings, over which a real sample may mix them at random. The resistivity is the ordered model's. Scattering by disorder is left out, and can far outweigh the phonons', so the disordered alloy's may be many times higher.", "The mesh of phonons stands for a supercell 12 Å wide. The electrons' smearing of 0.4 eV, with which the phonons were calculated, can hide a weak charge-density wave. For the sums over the Fermi surface, the phonons and their coupling were interpolated onto a much denser mesh.", "The resistivity that is given without an axis is the inverse of the conductivity's mean over directions, the mean free path is a mean too, and the plasma energy a root mean square.", "In our tests on 20 superconductors, λ in r²SCAN was typically 1.5 times the value inferred from experiment."], "caution": "Some of these results are doubtful; see the notes after them.", "structure": {"cell": {"a": 8.524, "c": 20.716}, "sites": [["La", "6c", 0, 0, 0.2512], ["La", "18h", 0.1645, 0.8355, 0.0812], ["As", "9d", 0.5, 0, 0.5], ["Se", "3b", 0, 0, 0.5], ["S", "3a", 0, 0, 0], ["S", "9e", 0.5, 0, 0]], "relaxed_in": "r²SCAN+rVV10", "starting_structure": "a calculated one from the Alexandria database"}, "values": {"resistivity_300K_microohm_cm": 27, "resistivity_by_axis_300K_microohm_cm": {"a": 29, "c": 24}, "resistivity_rise_300K_percent_per_K": 0.36, "resistivity_77K_microohm_cm": 4.6, "resistivity_of_8nm_wire_along_best_of_three_axes_300K_microohm_cm": 51, "current_weighted_mean_free_path_300K_nm": 8.0, "drude_lifetime_300K_fs": 13, "electronic_thermal_conductivity_by_wiedemann_franz_300K_W_per_m_K": 27, "plasma_energy_eV": 3.8, "plasma_energy_by_axis_eV": {"a": 3.6, "c": 4.0}, "root_mean_square_fermi_speed_1e6_m_per_s": 0.59, "states_of_both_spins_at_fermi_level_per_eV_per_atom": 0.44, "electron_phonon_coupling_lambda": 0.3, "transport_electron_phonon_coupling": 0.35, "phonon_energy_below_which_half_of_the_transport_coupling_lies_meV": 14, "phonon_energy_below_which_half_of_the_resistivity_at_77K_lies_meV": 13}, "ground_state": {"method": "r²SCAN+rVV10", "program": "dft", "energy_above_hull_meV_per_atom": 4, "magnetic_order": "none"}, "notes_on_the_results": {"notes": ["The values aren't for the structure given, but for the one to which it relaxes again in r²SCAN without dispersion forces, where its volume is 1.2% larger.", "In μΩ cm, the resistivity is 1207 times the transport coupling, λ_tr, over the square of the plasma energy in eV, times 0.96 for how fully 300 K excites the phonons, and times 0.95 for the rest: the current favours the states that scatter least, and the bands change within kT of the Fermi level. The rise with temperature and the value at 77 K are by Ziman's formula, which at 77 K lay 10 to 80% above the full Boltzmann equation in our tests.", "The wire is a square one along c, the best of three directions at right angles, whose walls scatter every electron diffusely. Wires in other directions may differ: in our two tests on cubic metals, they gave up to 7% more in NiAl, and about twice as much in ReO₃.", "The mean free path isn't scaled to the converged plasma energy, and its convergence with the mesh for the Fermi surface wasn't checked. With an eighth of the points on the mesh for the Fermi surface, the resistivity comes out 3% lower, and changes by up to 3% along single directions, and the wire's differs by 1%. The full mesh's density of states is within 3% of the converged one. The phonons' own mesh wasn't refined. At q = (0, 0, 1.5) and q = (0.5, 0, 0.5) in the reciprocal axes of the cell that is given, where a distortion would double the primitive cell, the phonons are merely interpolated, so an instability there could be missed."]}, "run_times": {"this_property": ["r²SCAN single point (16 atoms, 3×3×3 k-mesh): 11 s on 4 vCPUs (Intel Xeon).", "r²SCAN single point (16 atoms, 6×6×6 k-mesh): 20 s on 16 vCPUs (Intel Xeon).", "r²SCAN relaxation (16 atoms, 108 k-points, 4 steps): 15 s on 16 vCPUs (Intel Xeon).", "r²SCAN DFPT electron–phonon coupling with its ground state, Boltzmann resistivity and Eliashberg equations (16 atoms, 108 k-points, 4-point q-mesh, 2,048-point fine k- and q-mesh): 2.1 h on 60 vCPUs (Intel Xeon).", "Together these used 129 vCPU-hours."]}}